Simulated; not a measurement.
{"formula": "NaGe2O2(AsO4)", "space_group": "C2/c", "property": "band gap", "method": {"name": "HSE06, without phonons or spin–orbit coupling, but for the values that name the coupling", "program": "dft", "known_error": "In our tests on crystals other than halides to which it gave 4 to 6 eV, HSE06 missed 14 measured band gaps by 0.4 eV on average, nearly always too narrow, and 28 edges of absorption by as much, either way."}, "notes": ["Coordinates of k are in the reciprocal axes of the conventional cell."], "structure": {"cell": {"a": 10.461, "b": 9.106, "c": 5.613, "beta": 107.13}, "sites": [["Na", "4e", 0, 0.0972, 0.25], ["Ge", "8f", 0.2222, 0.4013, 0.2178], ["As", "4e", 0, 0.7354, 0.25], ["O", "8f", 0.1016, 0.1242, 0.6625], ["O", "8f", 0.1315, 0.2453, 0.1045], ["O", "8f", 0.1826, 0.4594, 0.4886]], "relaxed_in": "r²SCAN", "starting_structure": "a calculated one from the Alexandria database"}, "values": {"band_gap_eV": 4.63, "gap_type": "direct", "valence_top_at": "zone-boundary point k = (1, 0, 0)", "conduction_bottom_at": "zone-boundary point k = (1, 0, 0)", "least_direct_gap_eV": 4.63, "band_gap_with_spin_orbit_eV": 4.62}, "ground_state": {"method": "r²SCAN", "program": "dft", "energy_above_hull_meV_per_atom": 51, "band_gap_eV": 3.69, "magnetic_order": "none"}, "notes_on_the_results": {"notes": ["The valence bands are as high at a point near k = (0.65, 0, 0.15), to within 0.01 eV.", "The gap with spin–orbit coupling is HSE06's, less the 0.01 eV that the coupling takes from the gap in r²SCAN on this structure."]}, "run_times": {"this_property": ["HSE06 single point with band energies (20 atoms, 24 k-points, bands at 5 k-points): 19 s on 16 vCPUs (Intel Xeon).", "r²SCAN+SOC single point with band energies (20 atoms, 36 k-points, with a search for the band edges over many further k-points): 20 s on 16 vCPUs (Intel Xeon).", "Together these used 10 vCPU-minutes.", "Of these, the runs added for a study of the band edges with spin–orbit coupling (methods run: r²SCAN+SOC) used 5.3 vCPU-minutes.", "A calculation may also rest on runs that weren't added for it."]}}